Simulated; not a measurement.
{"formula": "Mg3Al2Si3O12", "space_group": "Ia-3d", "property": "the optical frequencies, with the atoms that move in each", "method": {"name": "lattice dynamics at Γ, starting from the crystal as relaxed in BEEF-vdW", "program": "VASP 6.6.1", "run_in": "BEEF-vdW", "as_run": ["VASP calculated the vibrations at Γ from displacements in BEEF-vdW, for the relaxed crystal."], "in_general": "The harmonic frequencies at the zone centre of the primitive cell are calculated in the ground state's own method and magnetic order, for a metal or an insulator. They leave out the longitudinal shift, anharmonicity and the rest of the zone, so they can't show that a crystal is stable. Against 15 or more crystals' measurements, r²SCAN's and HSE06's highest frequency was typically 2 or 3% off, more if soft. Our DFT code gives the force constants, or VASP the forces on displaced atoms, from which our own scripts take them. The scripts impose the crystal's symmetry and the acoustic sum rule, and find the modes."}, "notes": ["VASP calculated the vibrations at Γ from displacements in BEEF-vdW, for the relaxed crystal."], "values": {"lowest_optical_vibration_at_Γ_in_cm⁻¹": 118, "highest_vibration_at_Γ_without_the_longitudinal_shift_in_cm⁻¹": 1023}, "structure": {"cell": {"a": 11.577}, "sites": [["Mg", "24c", 0.125, 0, 0.25], ["Al", "16a", 0, 0, 0], ["Si", "24d", 0.375, 0, 0.25], ["O", "96h", 0.033, 0.55, 0.3465]], "relaxed_in": "BEEF-vdW", "starting_structure": "a measured one from the Crystallography Open Database"}, "notes_on_the_results": {"notes": ["Optical vibrations at Γ in cm⁻¹, each with the element that has the largest share of its kinetic energy: 118 (×3, 80% Mg), 121 (×3, 73% Mg), 125 (×3, 93% Mg), 137 (×3, 58% O), 139 (74% O), 156 (×3, 90% Mg), 166 (×3, 55% Mg), 171 (×3, 77% O), 188 (×3, 78% Mg), 196 (×3, 49% O), 203 (×3, 65% O), 203 (×3, 45% Mg), 203 (×2, 57% O), 204 (×2, 42% Mg), 213 (×3, 58% O), 218 (×3, 48% O), 229 (55% Mg), 252 (×3, 47% O), 260 (×3, 81% O), 263 (×3, 82% Mg), 269 (×3, 83% O), 281 (×3, 64% O), 282 (×3, 40% O), 290 (×2, 70% Mg), 299 (×2, 98% O), 302 (54% O), 303 (82% Mg), 305 (67% O), 309 (×3, 65% O), 318 (×3, 84% Mg), 327 (×3, 58% O), 327 (×3, 44% Mg), 331 (×2, 63% O), 332 (×3, 62% O), 335 (×3, 76% O), 337 (×2, 65% O), 338 (×3, 82% O), 341 (×3, 73% O), 349 (100% O), 362 (54% O), 364 (×2, 77% O), 366 (×2, 79% O), 368 (×3, 58% O), 369 (×3, 86% O), 370 (×3, 76% O), 383 (83% O), 387 (×3, 63% O), 405 (×3, 45% Al), 412 (×2, 52% O), 430 (81% O), 433 (×3, 60% O), 434 (×3, 61% Al), 447 (66% O), 460 (×3, 85% O), 461 (×3, 92% O), 474 (×3, 90% O), 481 (×2, 51% O), 482 (×3, 66% O), 488 (×3, 75% O), 494 (68% Al), 497 (×3, 73% O), 504 (×2, 98% O), 508 (×3, 48% O), 513 (×3, 48% O), 536 (×2, 81% O), 542 (100% O), 556 (×3, 87% O), 557 (×3, 49% O), 565 (62% O), 578 (×3, 91% O), 608 (×3, 71% O), 609 (×2, 74% O), 622 (×3, 65% O), 625 (×3, 79% O), 635 (×2, 62% O), 643 (×3, 62% O), 683 (69% O), 814 (×3, 62% O), 828 (×3, 57% O), 830 (×2, 100% O), 833 (×3, 59% O), 836 (×3, 77% O), 849 (×3, 94% O), 861 (×3, 58% O), 862 (×3, 62% O), 871 (98% O), 872 (×2, 91% O), 875 (×3, 66% O), 888 (100% O), 897 (×2, 56% O), 898 (×2, 54% O), 914 (×3, 70% O), 931 (×3, 60% O), 933 (×3, 68% O), 988 (65% O), 1002 (58% O), 1023 (×3, 62% O). In a polar crystal these are the transverse frequencies.", "Each element's frequency in cm⁻¹, if one of its atoms moved in every primitive cell, all in step, with the other atoms held, as a root mean square over sites and directions: Mg 258, Al 438, Si 640 and O 558. The root mean square of all the frequencies at Γ, with the three acoustic ones as zero, is 527 cm⁻¹."]}, "run_times": {"this_calculation": ["VASP, BEEF-vdW forces in one displaced cell for Γ phonons, 16 runs (80 atoms, 3×3×3 k-mesh): 23 to 77 min each on 16 vCPUs, summing to 11 h."]}}